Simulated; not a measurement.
{"formula": "SrCuIrO5", "space_group": "C2/c", "property": "magnetic ground state among collinear orders", "method": {"name": "r²SCAN", "program": "dft", "known_error": "On oxides and halides that come out as metals without a U in our tests, it told rightly whether a magnet has a net moment or is an antiferromagnet in 25 of 44, and gave moments to 32 of 38 that have no magnetic order. Its competing phases and elements may have used one too. Put on one zero, their energies agreed within 0.13 meV per atom in nine of ten, but about one magnetic run in fifty ended in another state."}, "notes": ["The moments are spins alone, and a site's is that within a sphere whose radius is about 0.4 of its atom's shortest bond. That holds only a third to three quarters of a 4d or 5d ion's spin.", "A label such as O1 counts that element's sites, in the structure's order.", "The values with spin–orbit coupling rest on a further run, with no atom moved and the spins started along c. All the others leave it out.", "r²SCAN binds monovalent Cu in oxides too weakly against divalent Cu and the metal, by about 0.1 eV for each Cu atom in our test against measurement. So it makes Cu₂O unstable against CuO and Cu, though the real one is stable.", "Without a U, r²SCAN can turn an insulating oxide or halide with moments into a metal.", "The magnetic orders were compared without spin–orbit coupling, which is strong on Ir, and can change which is lowest.", "r²SCAN can give a metal moments that are too large, or that the real one lacks, and can choose the wrong order."], "caution": "Some of these results are doubtful; see the notes after them.", "values": {"magnetic_order": "antiferromagnetic", "kind_of_order_is_decided_in_this_method": true, "net_moment_μB_per_formula_unit": 0.0, "site_moments_μB": {"Cu": [0.51, -0.51], "Ir": [0.9, -0.9], "O1": [0.18, -0.18], "O2": [0.06, -0.06], "O3": [0.27, -0.27]}, "with_spin_orbit": {"sizes_of_spin_moments_μB": {"Cu": 0.5, "Ir": 0.76, "O": {"from": 0.05, "to": 0.24}}}, "without_it_on_the_same_k_points": {"sizes_of_spin_moments_μB": {"Cu": 0.51, "Ir": 0.9, "O": {"from": 0.06, "to": 0.27}}}, "list_of_orders": [{"order": "the ground state's order (spins opposed in all of the Cu–Ir pairs at 3.47 Å, none at 3.55 Å, none of the Ir–Ir pairs at 3.60 Å and all of the Cu–Cu pairs at 4.13 Å)", "energy_meV_per_magnetic_atom": -19.0}, {"order": "spins opposed in half of the Cu–Ir pairs at 3.47 Å, none at 3.55 Å, all of the Ir–Ir pairs at 3.60 Å and half of the Cu–Cu pairs at 4.13 Å (0.5 to 0.8 μB on Ir)", "energy_meV_per_magnetic_atom": -14.6}, {"order": "spins opposed in half of the Cu–Ir pairs at 3.47 Å, half at 3.55 Å, all of the Ir–Ir pairs at 3.60 Å and all of the Cu–Cu pairs at 4.13 Å (0.7 μB on Ir)", "energy_meV_per_magnetic_atom": -9.9}, {"order": "parallel spins (0.5 μB on Ir)", "energy_meV_per_magnetic_atom": 0}]}, "structure": {"cell": {"a": 6.293, "b": 9.405, "c": 7.209, "beta": 108.37}, "sites": [["Sr", "4e", 0, 0.3402, 0.25], ["Cu", "4e", 0, 0.6829, 0.25], ["Ir", "4a", 0, 0, 0], ["O", "4e", 0, 0.0743, 0.25], ["O", "8f", 0.0873, 0.1882, 0.5919], ["O", "8f", 0.19, 0.4459, 0.9436]], "relaxed_in": "r²SCAN", "starting_structure": "a calculated one from the Alexandria database"}, "ground_state": {"method": "r²SCAN", "program": "dft", "energy_above_hull_meV_per_atom": 62}, "notes_on_the_results": {"notes": ["By their coarse meshes of k-points, the list's energies can be several meV off.", "Spins are opposed in all of the Cu–Ir pairs at 3.48 Å and in none at 3.54 Å. The spins form alternating (1 0 −2) layers, 1.7 Å apart.", "This is the lowest state found from 17 collinear starts. The list's distances and energies, per Cu or Ir atom, are from rougher runs with fewer k-points, on the structure relaxed from parallel spins. With the two compared states relaxed and with the full k-points, this state lies 27 meV per Cu or Ir atom below parallel spins. The list leaves out further states, from −4.7 up.", "Spin–orbit coupling takes the ground state's density of states at the Fermi level from 0.17 to 0.28 per eV per atom."]}}